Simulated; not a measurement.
{"formula": "CsEuZnS3", "space_group": "Cmcm", "property": "magnetic ground state among collinear orders", "method": {"name": "r²SCAN+rVV10", "program": "dft", "known_error": "On compounds whose moments are Eu's in our tests, it told rightly whether a magnet has a net moment or is an antiferromagnet in 40 of 65, gave a net moment to 25 of the 51 antiferromagnets, and gave moments to all 6 that have no magnetic order. Its competing phases and elements may have used any of our builds. Put on one zero, their energies agreed within 0.13 meV per atom in nine of ten, but about one magnetic run in fifty ended in another state."}, "notes": ["The moments are spins alone, and a site's is that within a sphere whose radius is about 0.4 of its atom's shortest bond.", "A label such as S1 counts that element's sites, in the structure's order.", "The polarisation is averaged over about 0.1 eV.", "r²SCAN can make the volume of a compound of divalent Eu 5% too small. It also binds trivalent Eu too weakly, by about 0.6 eV for each Eu atom beyond its usual error, in our test against measurement."], "caution": "Some of these results are doubtful; see the notes after them.", "values": {"magnetic_order": "ferromagnetic", "kind_of_order_is_decided_in_this_method": false, "net_moment_μB_per_formula_unit": 6.0, "magnetisation_T": 0.42, "site_moments_μB": {"Eu": 6.31, "S1": -0.06, "S2": -0.12}, "spin_polarisation_at_fermi_level_percent": 100, "whole_band_gap_of_the_insulating_spin_eV": 3.48, "list_of_orders": [{"order": "spins opposed in none of the Eu–Eu pairs at 4.07 Å, none at 5.42 Å and all at 7.81 Å", "energy_meV_per_magnetic_atom": -0.1}, {"order": "parallel spins", "energy_meV_per_magnetic_atom": 0}, {"order": "spins opposed in none of the Eu–Eu pairs at 4.07 Å, half at 5.42 Å and none at 7.81 Å", "energy_meV_per_magnetic_atom": 2.4}, {"order": "spins opposed in none of the Eu–Eu pairs at 4.07 Å, half at 5.42 Å and all at 7.81 Å", "energy_meV_per_magnetic_atom": 3.0}, {"order": "spins opposed in none of the Eu–Eu pairs at 4.07 Å, all at 5.42 Å and none at 7.81 Å", "energy_meV_per_magnetic_atom": 6.5}]}, "structure": {"cell": {"a": 4.071, "b": 15.089, "c": 10.831}, "sites": [["Cs", "4c", 0, 0.2618, 0.25], ["Eu", "4a", 0, 0, 0], ["Zn", "4c", 0, 0.54, 0.25], ["S", "4c", 0, 0.9505, 0.25], ["S", "8f", 0, 0.3829, 0.5662]], "relaxed_in": "r²SCAN+rVV10", "starting_structure": "a calculated one from the Alexandria database"}, "ground_state": {"method": "r²SCAN+rVV10", "program": "dft", "energy_above_hull_meV_per_atom": 25}, "notes_on_the_results": {"notes": ["By their coarse meshes of k-points, the list's energies can be several meV off.", "Its Eu has a moment of about 6 μB, which marks it as trivalent, or nearly so. The real trivalent ion has no moment in its ground state, since its orbital moment, which is left out here, cancels its spin. r²SCAN+rVV10 also puts its one empty majority-spin 4f level at or just above the Fermi level, which closes any real gap or makes it far too narrow.", "The magnetic order is undecided, since the lowest states are too close to rank with confidence. One of them has opposed spins and no net moment, and the values are for another. The pairs that S bridges at over 140° are Eu–S–Eu at 5.42 Å (149°).", "This is the lowest state found from ten collinear starts. The list's distances and energies, per Eu, are from rougher runs with fewer k-points, on the structure relaxed from parallel spins. With the full k-points, and relaxed only where that promised a gain, the best other state lies within 0.1 meV per Eu of it. The list leaves out further states, from +6.6 up.", "It is a half-metal, with its gap in the minority spin. r²SCAN puts europium's filled 4f states too high, which often closes a gap, and then makes its magnetic order and spin polarisation unreliable. In that functional the crystal's electrons nearly fill whole bands, so the real one may well be a semiconductor.", "r²SCAN+rVV10 can choose the wrong magnetic order in a metal."]}}